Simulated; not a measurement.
{"formula": "Bi4Mn6O19", "space_group": "I23", "property": "magnetic moments under pressure", "method": {"name": "r²SCAN+U (U = 1.7 eV on Mn), from cells of slightly less and more volume with the shape and atoms relaxed, at 0 K", "program": "dft", "known_error": "In our tests of r²SCAN on three strongly magnetic metals, the net moment's fall with pressure was within 12% of the measured one in two of them, but three times too small in YFe₂, and in 29 crystals whose d ln m/d ln V was 1 or more, another meta-GGA found no magnetic order in half, and typically differed by a factor of two in the rest."}, "notes": ["The values leave out spin–orbit coupling.", "The remaining notes are on the crystal's structure and ground state.", "r²SCAN+U can choose the wrong magnetic order, or give one to a crystal that really has none."], "caution": "Some of these results are doubtful; see the notes after them.", "structure": {"cell": {"a": 8.655}, "sites": [["Bi", "8c", 0.1642, 0.1642, 0.1642], ["Mn", "12e", 0.1597, 0.5, 0], ["O", "2a", 0, 0, 0], ["O", "12d", 0.3513, 0, 0], ["O", "24f", 0.0317, 0.2862, 0.6732]], "relaxed_in": "r²SCAN+U (U = 1.7 eV on Mn)", "starting_structure": "a calculated one from the Alexandria database"}, "values": {"log_moment_slope_with_log_volume": 0.44, "hydrostatic_bulk_modulus_GPa": 128}, "ground_state": {"method": "r²SCAN+U", "program": "dft", "energy_above_hull_meV_per_atom": 72, "magnetic_order": "ferromagnetic"}, "notes_on_the_results": {"notes": ["With 2% less and more volume (steps of 0.02 in ln V), and the shape and atoms relaxed, in the same magnetic order, the pressure changes by +2.75 and −2.39 GPa, which is a bulk modulus of 128 GPa.", "The integral of the spin density's size, which is 0.70 μB per atom, changes by −0.86% when squeezed and by +0.91% when stretched, so d ln m/d ln V is 0.44. The net moment doesn't change.", "Its elastic constants didn't settle whether the structure is mechanically stable, and these results are for it with its symmetry kept.", "The remaining notes are on the crystal's structure and ground state.", "The ground state's Fermi level lies about 0.2 eV below a gap of about 1.9 eV, with 2 holes between them for every 29 atoms.", "The crystal comes out as a metal with its U, which suits insulators: a U favours moments, and an order of charges or orbitals that would open a gap can be missed."]}, "run_times": {"this_property": ["r²SCAN+U relaxation in a fixed cell, 3 runs (29 atoms, 256 k-points, spin-polarised): from 42 s (2 steps) to 2.6 min (5 steps) on 16 vCPUs (AMD EPYC), summing to 5.1 min."]}}